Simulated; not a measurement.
{"step": "N–H + H′₂ → N–H′ + HH′", "site": "a dangling bond on N, backed by two Ga and one Al", "place": "1.1 Å into the Al₀.₂₅Ga₀.₇₅N from interface 2, the N face, (000-1), of Al₀.₂₅Ga₀.₇₅N under Al₂O₃", "stack": "Al₂O₃ on Al₀.₂₅Ga₀.₇₅N(0001)", "series": ["the step X–H + H′₂ → X–H′ + HH′ (X is the site's own atom), at the dangling bonds in a stack of Al₂O₃ on Al₀.₂₅Ga₀.₇₅N(0001)", "X–H + H′₂ → X–H′ + HH′ (X is the site's own atom), at the dangling bond that H167 leaves in a stack of Al₂O₃ on Al₀.₂₅Ga₀.₇₅N(0001), and in stacks of the same bonding, by the channel's share of Al"], "model": "The clean cell has 285 atoms and is 11.5 × 11.5 Å in the plane. It repeats 13 Å of Al₀.₂₅Ga₀.₇₅N and 11 Å of amorphous Al₂O₃, with no vacuum. The cell is a periodic stack of 13 Å of Al₀.₂₅Ga₀.₇₅N(0001), at GaN's r²SCAN lattice in the plane, and 11 Å of amorphous Al₂O₃, of about 3.2 g/cm³. The alloy's Al atoms lie at random, while its band edges are those of an ordered crystal. The channel's two faces have 12 N–Al, 10 Ga–O, 4 Al–O, 3 N–H and 1 Ga–H bonds. The film has just enough oxygen to close every shell. The learned potentials NEP89 and PET-MAD melted the film and cooled it over about 110 ps, with restraints that kept the faces' chosen bonds, the layers and a small dipole, and hindered its crystallising. It was chosen from several such quenches for a clean gap and a weak field in the channel, in r²SCAN, as Al₂O₃ on GaN(0001), whose elements were then changed. r²SCAN made and undid 24 defects in it, to let it settle, and relaxed its atoms and its period. A real interface has many local structures, and this is only one model. The disorder of so small a cell leaves a built-in field of about 0.6 V/nm in the film, in HSE06, which shifts its levels with depth. The Al₂O₃ has partly ordered, following the crystal, with its O in five planes, so it is no true glass, though its band edges are taken as the glass's.", "method": "Plane-wave PAW DFT in our DFT code, with waves that fade out about a cutoff of 510 eV and end at 561, the one k-point (¼, ¼, ¼) and 0.01 eV of Gaussian smearing. A model of springs sketched routes for this step, with its possible partners and the sides from which they meet. PET-MAD and another learned potential followed those, and proposed 2 routes. The meta-GGA r²SCAN took a single point at each one's top, and relaxed the ends of each, with all atoms free in a fixed lattice. It ran a climbing-image nudged elastic band of five inner images on 1 of them. The screened hybrid HSE06 then relaxed that route's ends and band again. The values in the double range-separated hybrid HISS are single points on HSE06's structures. The values in r²SCAN+rVV10 and the GGA RPBE are single points on r²SCAN's structures. The periodic images of each stage's fitted dipole are removed by this study's own model of layered dielectrics. Every functional's start, top and end were solved with a search for lower electronic states. This is one step at one site of one model, and another mechanism can be lower. The energies have no vibrations, tunnelling or temperature.", "known_errors": "Against 10 measured activation energies of H₂'s reaction with dangling bonds and of the H's loss, with zero-point terms, HSE06 was 0.35 eV off on average (16% of their size). That missed our marks, but beat predicting no change between like cases. The others' mean misses were: HISS 0.36 eV (17%), r²SCAN 0.39 eV (18%). At the Si and Ge of a channel, its barriers counted from H₂ in the gas were on average 0.33 eV too low (21%), and its energies to free an H atom 0.48 eV too high (18%). Some of the measured barriers count from H₂ dissolved in the oxide, which could move that first error by 0.1 eV (6%) either way. Those are all in Si, SiGe, SiC or SiO₂, and no other material's, passivant's or step's energy was checked. In 162 cases drawn at random, a wider search from another seed found a top over 0.1 eV lower in r²SCAN for 11, by up to 1.05 eV (65% of its barrier). In 124 cases, VASP's r²SCAN barrier on the same structures differed by 0.01 eV on average (0.9%).", "conventions": "The reaction energy is the end's less the start's. Each is this route's own local minimum, with the reactants or the products side by side, and their lowest form can lie well under it. Atoms keep their numbers in the clean stack, but for added ones and the site's own H, which follow those, and z runs across the layers. Each near atom is given in one periodic image, so a bond may cross the cell's edge. An IAO charge is an atom's charge in our DFT code's intrinsic atomic orbitals.", "bonds_in_HSE06": {"broken": ["N4–H286", "H287–H288"], "formed": ["N4–H287", "H286–H288"]}, "barrier_eV": {"HSE06": 2.69, "HISS": 2.92, "r²SCAN": 2.63, "r²SCAN+rVV10": 2.59, "RPBE": 2.42}, "reverse_barrier_eV": {"HSE06": 2.69, "HISS": 2.92, "r²SCAN": 2.63, "r²SCAN+rVV10": 2.59, "RPBE": 2.42}, "reaction_energy_eV": {"HSE06": 0.0, "HISS": 0.0, "r²SCAN": 0.0, "r²SCAN+rVV10": 0.0, "RPBE": 0.0}, "eV over the neutral passivated site alone and H₂ in the gas": {"start": {"HSE06": 1.45, "HISS": 1.36, "r²SCAN": 1.42, "r²SCAN+rVV10": 1.32, "RPBE": 1.92}, "top": {"HSE06": 4.14, "HISS": 4.27, "r²SCAN": 4.05, "r²SCAN+rVV10": 3.91, "RPBE": 4.34}, "end": {"HSE06": 1.45, "HISS": 1.36, "r²SCAN": 1.42, "r²SCAN+rVV10": 1.32, "RPBE": 1.92}}, "agreement_of_the_functionals": {"spread_of_the_barrier": "0.50 eV, or 19% of HSE06's barrier", "all_give_the_reaction_energy_one_sign": true}, "paths": {"HSE06": {"distance_along_it_angstrom": [0.0, 0.79, 1.66, 2.66, 3.36, 4.35, 5.34], "uncorrected_energy_eV": [0.0, 0.41, 2.7, 0.17, 0.04, 0.04, 0.0], "lengths_angstrom": {"N4–H286": [1.01, 1.05, 1.86, 2.29, 2.46, 2.45, 2.57], "N4–H287": [2.38, 2.15, 1.82, 1.02, 1.02, 1.01, 1.02], "H286–H288": [1.63, 1.43, 0.86, 0.73, 0.73, 0.73, 0.74], "H287–H288": [0.74, 0.74, 0.94, 1.55, 1.49, 1.57, 1.46]}}, "r²SCAN": {"distance_along_it_angstrom": [0.0, 0.77, 1.58, 2.66, 3.31, 4.22, 5.24], "uncorrected_energy_eV": [0.0, 0.42, 2.63, 0.1, 0.04, 0.03, 0.0], "lengths_angstrom": {"N4–H286": [1.02, 1.06, 1.8, 2.37, 2.44, 2.41, 2.57], "N4–H287": [2.38, 2.14, 1.78, 1.02, 1.02, 1.02, 1.02], "H286–H288": [1.63, 1.42, 0.85, 0.73, 0.73, 0.73, 0.73], "H287–H288": [0.73, 0.73, 0.97, 1.49, 1.49, 1.6, 1.45]}}}, "hydrogen's_vibrations_in_r²SCAN": {"moving_atoms_with_all_others_held": ["H286", "H287", "H288"], "harmonic_modes_per_cm": {"start": [414, 484, 712, 843, 863, 965, 1059, 3317, 4443], "top": ["1548i", 393, 593, 644, 736, 1036, 1482, 2565, 3399], "end": [414, 481, 711, 843, 862, 965, 1059, 3316, 4445]}, "zero_point_energy_to_add_eV": {"barrier": {"H": -0.14, "D": -0.099}, "reverse_barrier": {"H": -0.139, "D": -0.099}, "reaction_energy": {"H": 0.0, "D": 0.0}}}, "rates": {"about": "Estimates as (kT/h) exp(−barrier/kT), with any zero-point term above, and with no entropy or tunnelling. They are for atoms that already lie as at that end, so the supply of a reactant isn't in them. A barrier under 0.15 eV has none, nor has a path with no top between its ends, or an end that is held or that lies over a dip. The isotope ratio is from the harmonic partition functions of the modes above. An error of 0.1 eV is a factor of 18 at 125 °C, and of 6 at 400 °C.", "forward at 125 °C": {"log10_per_second": {"HSE06": -19.4, "HISS": -22.3, "r²SCAN": -18.6, "r²SCAN+rVV10": -18.1, "RPBE": -15.9}, "spread_in_decades": 6.4, "rate_over_that_with_D_for_every_moving_H": 3.6}, "forward at 400 °C": {"log10_per_second": {"HSE06": -5.9, "HISS": -7.7, "r²SCAN": -5.5, "r²SCAN+rVV10": -5.2, "RPBE": -3.9}, "spread_in_decades": 3.8, "rate_over_that_with_D_for_every_moving_H": 2.4}, "reverse at 125 °C": {"log10_per_second": {"HSE06": -19.4, "HISS": -22.3, "r²SCAN": -18.6, "r²SCAN+rVV10": -18.1, "RPBE": -16.0}, "spread_in_decades": 6.3, "rate_over_that_with_D_for_every_moving_H": 3.6}, "reverse at 400 °C": {"log10_per_second": {"HSE06": -6.0, "HISS": -7.7, "r²SCAN": -5.5, "r²SCAN+rVV10": -5.2, "RPBE": -3.9}, "spread_in_decades": 3.8, "rate_over_that_with_D_for_every_moving_H": 2.4}}, "electrons_in_HSE06": {"gap of Al₀.₂₅Ga₀.₇₅N, eV": 3.71, "start": {"iao_charges": {"H286": 0.29, "H287": -0.01, "H288": 0.05, "N4": -0.88}}, "top": {"iao_charges": {"H286": 0.22, "H287": 0.28, "H288": 0.15, "N4": -1.01}, "localised orbitals over the valence edge of Al₀.₂₅Ga₀.₇₅N": [{"eV": 0.19, "spin": "both", "filling": 1.0, "largest_shares": {"N4": 0.42, "N33": 0.06}}]}, "end": {"iao_charges": {"H286": 0.05, "H287": 0.29, "H288": -0.01, "N4": -0.88}}}, "ends_in_HSE06": {"start": [{"atom": "H286", "bonds_angstrom": {"N4": 1.015}}, {"atom": "H287", "bonds_angstrom": {"H288": 0.737}}, {"atom": "H288", "bonds_angstrom": {"H287": 0.737}}, {"atom": "N4", "bonds_angstrom": {"H286": 1.015, "Al22": 1.891, "Ga19": 1.944, "Ga18": 1.967}, "bond_angles_degrees": [103.0, 103.3, 104.7, 112.0, 115.2, 116.7]}], "end": [{"atom": "H286", "bonds_angstrom": {"H288": 0.737}}, {"atom": "H287", "bonds_angstrom": {"N4": 1.015}}, {"atom": "H288", "bonds_angstrom": {"H286": 0.737}}, {"atom": "N4", "bonds_angstrom": {"H287": 1.015, "Al22": 1.891, "Ga19": 1.944, "Ga18": 1.967}, "bond_angles_degrees": [103.0, 103.2, 104.9, 112.0, 115.2, 116.7]}]}, "near_atoms_in_HSE06_angstrom": {"start": {"H288": [0.15, -0.43, 0.2], "H286": [-0.12, 0.24, 1.66], "H287": [-0.55, -0.31, 0.38], "O205": [0.17, 0.09, -1.96], "O245": [1.62, -1.51, -0.13], "O264": [-2.4, -0.22, 0.14], "O242": [0.5, 2.13, 0.08], "Al195": [-1.75, 0.09, -1.59], "N4": [-0.14, 0.2, 2.67], "Al273": [0.41, 1.89, -1.74], "O282": [-1.43, 1.93, -1.3], "Al224": [1.42, -1.26, -2.06], "O190": [-0.99, -2.93, -0.05], "Al223": [0.71, -2.93, 0.48], "Al280": [2.96, -0.67, 0.61], "Al226": [-2.45, -2.03, 0.46], "Al22": [1.63, 0.67, 3.15], "Ga18": [-0.65, -1.66, 3.08], "Ga19": [-1.54, 1.46, 3.15], "N37": [1.54, 0.65, 5.03], "N33": [-0.64, -1.62, 5.03], "N34": [-1.5, 1.4, 5.08], "Al49": [-0.2, 0.13, 5.64]}, "top, those over 0.1 Å from the start": {"H288": [0.0, 0.0, 0.0], "H286": [0.3, -0.16, 0.79], "H287": [-0.52, 0.07, 0.78], "O205": [0.18, 0.08, -1.81], "O264": [-2.21, -0.18, 0.17], "N4": [-0.14, 0.14, 2.56], "Ga19": [-1.48, 1.39, 3.1]}, "end, those over 0.1 Å from the start": {"H288": [-0.55, -0.32, 0.38], "H286": [0.15, -0.44, 0.2], "H287": [-0.12, 0.24, 1.66]}}, "run_times": ["r²SCAN relaxation in our DFT code (285 atoms): 55 s on 16 vCPUs (AMD EPYC).", "r²SCAN single point with a search for lower states in our DFT code, 4 runs (285 to 287 atoms): 111 to 250 s each on 16 vCPUs (AMD EPYC, AMD EPYC 9R45, Intel Xeon).", "sketches of the reaction's routes from a model of springs: 5 s on 2 vCPUs (AMD EPYC).", "searches for saddles and their ends with a learned potential, and not DFT (287 atoms): 50 s on one shared H100.", "r²SCAN single point in our DFT code, 2 runs (287 atoms): 39 to 58 s each on 16 vCPUs (AMD EPYC 9R45, Intel Xeon).", "r²SCAN relaxation of a reaction's end in our DFT code, 4 runs (287 atoms): 140 to 225 s each on 16 vCPUs (AMD EPYC 9755, Intel Xeon, Intel Xeon 6975P-C).", "search of the reaction's routes with the learned potential PET-MAD (287 atoms): 855 s on 16 vCPUs (Intel Xeon).", "r²SCAN elastic band in our DFT code (287 atoms): 823 s on 16 vCPUs (AMD EPYC 9R45).", "HSE06 relaxation in our DFT code (285 atoms): 322 s on 16 vCPUs (AMD EPYC).", "HSE06 single point with a search for lower states in our DFT code (285 atoms): 36 s on one H200.", "HSE06 relaxation of a reaction's end in our DFT code, 2 runs (287 atoms): 329 to 771 s each on 16 vCPUs (AMD EPYC, Intel Xeon).", "HSE06 elastic band in our DFT code (287 atoms): 98 s on one H100.", "HSE06 single point with a search for lower states in our DFT code, 3 runs (287 atoms): 677 to 1,069 s each on 32 vCPUs (AMD EPYC).", "HISS single point with a search for lower states in our DFT code, 3 runs (287 atoms): 695 to 898 s each on 32 vCPUs (AMD EPYC, Intel Xeon).", "HISS single point with a search for lower states in our DFT code (285 atoms): 59 s on one H200.", "RPBE single point with a search for lower states in our DFT code, 4 runs (285 to 287 atoms): 118 to 260 s each on 16 vCPUs (AMD EPYC, AMD EPYC 9755, Intel Xeon).", "r²SCAN+rVV10 single point with a search for lower states in our DFT code, 4 runs (285 to 287 atoms): 116 to 219 s each on 16 vCPUs (AMD EPYC, Intel Xeon).", "r²SCAN displacements of hydrogen in our DFT code, 3 runs (287 atoms): 652 to 1,203 s each on 16 vCPUs (Intel Xeon)."]}